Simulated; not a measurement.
{"formula": "Pb2PtPuO6", "space_group": "C2/m", "property": "effective masses", "method": {"name": "r²SCAN without spin–orbit coupling or phonons, as the bare bands' conductivity masses, averaged over each edge's carriers at 300 K", "program": "The DFT code and BoltzTraP2 26.3.1", "known_error": "We have no test on magnets or on bands as narrow as its electrons', whose masses depend strongly on the functional, and whose real carriers often hop as small polarons."}, "notes": ["A carrier's mass is the harmonic mean over directions.", "The distance to the next band is the least at one k-point, among the states within 0.1 eV of the edge.", "The moments are held in their order, which a real crystal may have lost at 300 K. Another order, even of nearly the same energy, can halve or double a heavy mass.", "In reality an actinide's 5f bands are much changed by spin–orbit coupling and by correlation, which are left out, so the figures for any edge that is made of them are only a rough guide.", "The remaining notes are on the crystal's structure and ground state.", "A partly filled 5f shell has several states in r²SCAN, and a calculation can end in one that is up to 0.1 eV per atom above the lowest, with another gap and another ranking of the magnetic orders.", "r²SCAN puts the filled 5f levels of plutonium too high and the empty ones too low, so the real gap may be much wider than r²SCAN's, as it was by 1.5 to 2 eV in our tests of three dioxides.", "r²SCAN can choose the wrong magnetic order, or give one to a crystal that really has none."], "caution": "Some of these results are doubtful; see the notes after them.", "values": {"electron_mass_mₑ": 9.8, "electron_masses_by_direction_mₑ": {"at 3° from a": 5.6, "at 3° from the normal to the ab plane": 13, "along b": 19}, "electron_density_of_states_mass_mₑ": 10, "effective_density_of_conduction_states_at_300_K_per_cm3": 8.4e+20, "distance_to_the_next_conduction_band_of_its_spin_eV": 0.0, "hole_mass_mₑ": 2.1, "hole_masses_by_direction_mₑ": {"at 8° from c": 1.3, "along b": 2.0, "at 8° from the normal to the bc plane": 5.5}, "hole_density_of_states_mass_mₑ": 3.5, "effective_density_of_valence_states_at_300_K_per_cm3": 1.7e+20, "distance_to_the_next_valence_band_of_its_spin_eV": 0.19}, "structure": {"cell": {"a": 10.877, "b": 5.755, "c": 5.045, "beta": 107.93}, "sites": [["Pb", "4i", 0.2213, 0, 0.7035], ["Pt", "2a", 0, 0, 0], ["Pu", "2d", 0, 0.5, 0.5], ["O", "4i", 0.3389, 0, 0.2273], ["O", "8j", 0.086, 0.2353, 0.2939]], "relaxed_in": "r²SCAN", "starting_structure": "a calculated one from the Alexandria database"}, "ground_state": {"method": "r²SCAN", "program": "dft", "energy_above_hull_meV_per_atom": 101, "magnetic_order": "antiferromagnetic"}, "notes_on_the_results": {"notes": ["The gap of these bands, 0.60 eV, is well under HSE06's, 1.41, so their edges may be other states than the real ones, or have other shapes.", "The magnetic cell is twice as large as the crystal's primitive cell. That folds the bands, so the next band can be the same one, brought from another wavevector.", "The remaining notes are on the crystal's structure and ground state.", "The ground state's moments on plutonium are the spins alone, without the orbital moments that spin–orbit coupling brings. The real moments on plutonium, and their order, may be quite different, or they may vanish."]}, "run_times": {"this_property": ["r²SCAN single point with band energies, 6 runs (20 atoms, 144 k-points, spin-polarised): from 57 s (bands at 1 k-point) to 3.8 min (bands at 320 k-points) on 16 vCPUs (Intel Xeon), summing to 15 min.", "BoltzTraP2, band interpolation and Boltzmann transport (20 atoms, 10 bands, 561 irreducible k-points): 8 s on 4 vCPUs (Intel Xeon).", "Together these used 3.9 vCPU-hours."]}}